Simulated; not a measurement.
{"formula": "V2O(BO3)", "space_group": "P2_1/c", "property": "Bader charges", "method": {"name": "r²SCAN+U (U = 1 eV on V), with Bader's analysis of the density", "program": "our DFT code", "known_error": "In our tests on over 100 crystals, our DFT code's and VASP's mean charges of an element differed by 0.01 e in the median, and by about 0.3 e at most, in perchlorates, where our DFT code's match a calculation with all the electrons."}, "notes": ["Sites are numbered by element in the order of the structure's list, and are given only where an element's atoms differ by 0.05 e or more.", "A Bader charge is not an oxidation state: in a salt it's usually smaller, and in an alloy it also counts how the atoms share the space.", "Our own script averages the atoms' charges, and gives any maximum of the density on a bond between two like atoms of a non-metal or metalloid to those atoms.", "Electrons between the atoms, as in an electride, count as an atom's unless the density has a maximum there.", "The remaining notes are on the crystal's structure and ground state.", "r²SCAN+U can choose the wrong magnetic order, or give one to a crystal that really has none.", "With a U, an order of the d orbitals can distort a crystal far more than it really does."], "caution": "The crystal's structure or ground state is in some doubt; see the notes after the results.", "values": {"mean_charges_e": {"V": 1.77, "B": 2.42, "O": -1.49}, "charges_of_unlike_sites_e": {"O1": -1.32, "O2": -1.55, "O3": -1.53, "O4": -1.55}, "mean_basin_volumes_Å3": {"V": 8.8, "B": 1.5, "O": 12.3}}, "structure": {"cell": {"a": 3.115, "b": 9.201, "c": 10.014, "beta": 107.44}, "sites": [["V", "4e", 0.0449, 0.113, 0.3051], ["V", "4e", 0.3272, 0.6172, 0.5618], ["B", "4e", 0.3734, 0.1606, 0.624], ["O", "4e", 0.1309, 0.5121, 0.3781], ["O", "4e", 0.2275, 0.2344, 0.4977], ["O", "4e", 0.3985, 0.0143, 0.628], ["O", "4e", 0.4949, 0.2391, 0.7489]], "relaxed_in": "r²SCAN+U (U = 1 eV on V)", "starting_structure": "a calculated one from the Open Quantum Materials Database"}, "ground_state": {"method": "r²SCAN+U", "program": "our DFT code", "energy_above_hull_meV_per_atom": 7, "magnetic_order": "antiferromagnetic"}, "notes_on_the_results": {"notes": ["The remaining notes are on the crystal's structure and ground state.", "The crystal's relaxation began in space group Pnma with 28 atoms in the primitive cell, and didn't keep that symmetry.", "The ground state's Fermi level lies about 0.1 eV above a gap of about 0.3 eV, with 4 electrons between them for every 56 atoms, and about 0.6 eV below a gap of about 1.6 eV, with 8 holes between them for every 56 atoms.", "The crystal comes out as a metal with its U, which suits insulators: a U favours moments, and an order of charges or orbitals that would open a gap can be missed."]}, "run_times": {"this_property": ["Our DFT code, r²SCAN+U single point with Bader charges (56 atoms, 162 k-points, spin-polarised): 4.3 min on 16 vCPUs (AMD EPYC)."]}}